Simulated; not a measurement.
{"material": "amorphous Nb₄₀Ti₃₈La₂₂ oxide", "family": "optical oxide films and glasses", "design": {"base": "Ti", "second": "La", "second_percent": 22, "third": "Nb", "third_percent": 40, "fourth": null, "fourth_percent": 0}, "nominal_atomic_percent": {"La": 7.12, "Nb": 12.94, "O": 67.64, "Ti": 12.3}, "method": "The learned potential PET-MAD-S 1.6 cooled 6 melts of about 100 atoms (starting temperature 3300 to 4300 K) at 72 to 95 K/ps, with its pressure corrected to DFT's, to 45% of their starting temperature, and then to 300 K in a few ps. r²SCAN+rVV10 then relaxed each glass's atoms and volume at 0 K. Springs kept the hot anions from pairing. So fast a quench leaves more disorder than a real glass has, and the composition may really crystallise or unmix. VASP then calculated the cells in r²SCAN+rVV10 at one k-point, without spin. A cell counts as relaxed if no force is over 0.15 eV/Å. A learned potential proposes how the ions follow a strain or a field, and directions in which it slides are pinned. That can leave one cell's modulus a fifth too high. The moduli are Voigt's averages, an upper bound. Neighbours are counted within 1.32 times the cation's usual distance to its three nearest anions, and their means are over the cations. The mean bond length averages each kind of bond's median. The formation energy is from the elements' crystals and molecules, whose runs had their own cutoff and k-meshes, with no correction. The electrons' responses are plain r²SCAN's. The spectrum is of independent electrons on a finer mesh, with the empty bands raised by HSE06's shift. Tauc's line is fitted where α is 30,000 to 200,000 per cm, and no gap is given where it ends well below the cells' lowest transitions. The index is at 633 nm, from ε∞ in a finite field, with that spectrum's dispersion.", "check_against_measurements": {"summary": "Against measurements on dense films and bulk glasses of oxides and oxynitrides, this method's mean error, and its root-mean-square error in a change, were: density 1% low and 5% (45 cases); Young's modulus 18% low and 21% (29 cases); index 1% high and 3% (34 cases); dielectric constant κ 3% low and 37% (76 cases); Tauc gap 13% low and 23% (31 cases, and 1 with no value). Over amorphous materials of all sorts, they were 1% high and 2% for 50 bond lengths, and 1% high and 13% for 53 coordination numbers. No formation energy or thermal conductivity was compared.", "properties": {"density": {"bar": "met", "least_change_taken_as_resolved": "12%"}, "Young's modulus": {"bar": "missed, with an error in a change of 21% (23% among films), against a bar of 11% and 64% for predicting no change", "least_change_taken_as_resolved": "26%"}, "refractive index": {"bar": "missed, with an error in a change of 4.1% among films, against a bar of 3.5% and 19% for predicting no change", "least_change_taken_as_resolved": "7%"}, "dielectric constant κ": {"bar": "missed, with an error in a change of 37% (45% among films), against a bar of 15% and 90% for predicting no change", "least_change_taken_as_resolved": "57%"}, "Tauc gap": {"bar": "missed, with an error in a change of 23%, against a bar of 9% and 39% for predicting no change", "least_change_taken_as_resolved": "26%"}, "mean bond length": {"bar": "missed, with an error in a change of 2.7% among films, against a bar of 2% and 22% for predicting no change", "least_change_taken_as_resolved": "4%"}, "mean coordination number": {"bar": "missed, with an error in a change of 13% (15% among films), against a bar of 10% and 69% for predicting no change", "least_change_taken_as_resolved": "17%"}}}, "density_g_per_cm3": {"mean": 4.904, "standard_error": 0.04, "cells": 6}, "youngs_modulus_gpa": {"mean": 95.427, "standard_error": 3.29, "cells": 6}, "refractive_index": {"mean": 2.232, "standard_error": 0.012, "cells": 4}, "static_dielectric_constant": {"mean": 25.015, "standard_error": 0.751, "cells": 4}, "tauc_gap_ev": {"mean": 4.28, "standard_error": 0.022, "cells": 4}, "mean_coordination": {"mean": 6.144, "standard_error": 0.044, "cells": 6}, "mean_bond_length_angstrom": {"mean": 2.118, "standard_error": 0.007, "cells": 6}, "formation_energy_ev_per_atom": {"mean": -3.247, "standard_error": 0.003, "cells": 6}, "reuss_lower_bound_on_youngs_modulus_gpa": 84.234, "neighbours": {"La": {"O": {"number": 8.071, "median_distance_angstrom": 2.532}}, "Nb": {"O": {"number": 5.859, "median_distance_angstrom": 1.986}}, "O": {"La": {"number": 0.835, "median_distance_angstrom": 2.532}, "Nb": {"number": 1.126, "median_distance_angstrom": 1.986}, "Ti": {"number": 0.975, "median_distance_angstrom": 1.917}}, "Ti": {"O": {"number": 5.351, "median_distance_angstrom": 1.917}}}, "spectrum": {"note": "Near and below the gap it includes the defect states that so fast a quench leaves.", "photon_energy_ev": [3.3, 3.8, 4.3, 4.8, 5.3, 5.8, 6.3, 6.8, 7.3], "epsilon_2": [0.0, 0.0, 0.051, 0.96, 3.189, 5.174, 5.821, 5.832, 5.58]}, "notes_on_the_results": {"remarks": ["HSE06's highest filled and lowest empty levels at Γ, which may be a defect's, lie 4.29, 4.36, 4.39, 4.21 eV apart in the cells. It puts the six levels on each side of the gap 1.13 eV further apart, on average, than r²SCAN does.", "Tauc's line is fitted to the cells' mean r²SCAN spectrum of independent electrons, raised by that much, where α is 30,000 to 200,000 cm⁻¹. α first reaches 10,000 cm⁻¹ at 4.40 eV and 100,000 cm⁻¹ at 4.90 eV.", "The cells' own indices are 2.256, 2.240, 2.234, 2.197, and those cells' mean density is 4.894 g/cm³."]}, "run_times": ["melt and quench on the learned potential PET-MAD-S 1.6 (with VASP's single points, to correct its pressure), 6 runs (99 to 102 atoms): 5,190 to 16,256 s each on 4 vCPUs (AMD EPYC, Intel Xeon).", "r²SCAN+rVV10 relaxation in VASP, 6 runs (99 to 102 atoms): 669 to 2,518 s each on 16 vCPUs (AMD EPYC, Intel Xeon).", "r²SCAN response to a field in VASP, 4 runs (99 to 102 atoms): 2,612 to 5,583 s each on 16 vCPUs (AMD EPYC, Intel Xeon).", "r²SCAN+rVV10 force constants in VASP, 4 runs (99 to 102 atoms): 888 to 1,447 s each on 16 vCPUs (AMD EPYC, Intel Xeon).", "r²SCAN+rVV10 elastic constants in VASP, 6 runs (99 to 102 atoms): 1,276 to 2,136 s each on 16 vCPUs (AMD EPYC, Intel Xeon).", "HSE06 levels in VASP, 4 runs (99 to 102 atoms): 351 to 512 s each on 16 vCPUs (AMD EPYC, Intel Xeon).", "r²SCAN optical spectrum in VASP, 4 runs (99 to 102 atoms): 1,102 to 1,541 s each on 16 vCPUs (AMD EPYC, Intel Xeon).", "r²SCAN response to a field in VASP (again, by damped steps, as the Born charges had missed their sum rule), 2 runs (99 to 102 atoms): 5,124 to 5,906 s each on 16 vCPUs (AMD EPYC)."]}